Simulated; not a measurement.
{"formula": "CsRb3Se2", "space_group": "Pmc2_1", "property": "lattice thermal conductivity", "of": {"temperature_K": 300}, "method": {"name": "the phonons' Boltzmann equation with three-phonon, four-phonon and isotope scattering, and wave-like tunnelling between branches, on forces from r²SCAN+rVV10", "program": "The DFT code, phono3py 4.13 and FourPhonon 1.3, with our own scripts for the force constants", "known_error": "In our test of r²SCAN near 300 K on 7 crystals with such strongly damped phonons, it was typically a factor of 1.4 from the measured value, and mostly too low."}, "notes": ["Cs and Rb are ordered here on sites with like surroundings, over which a real sample may mix them at random. The conductivity is the ordered model's. Scattering by disorder is left out, so the disordered alloy's may be several times lower, above all where it mixes unlike masses.", "The conductivity is a mean over directions, for the perfect lattice as it is at 0 K, whether or not that survives to this temperature.", "The force constants were fitted to the forces in 118 randomly displaced supercells, with Born charges found by perturbation theory with r²SCAN.", "The strongest bonds set the cubic forces' share, which says little of a loosely held atom.", "The carriers' medians are weighted by the heat that each mode carries, and that of the free path needn't be the product of the other two. These medians follow whichever modes still carry the heat, so more scattering can raise them.", "Branches are counted from the lowest at each wavevector.", "The phonons' mesh has 637 wavevectors, and a listed mode's share of the heat is that of all its equivalent wavevectors together. The modes nearest Γ also stand for the longer waves that the mesh misses, so their shares, and those of the lowest frequencies, depend on the mesh. The four-phonon rates are sampled at random, so the lifetime and share of a mode that is scattered mostly that way can be far off.", "Tunnelling between branches is in the conductivity, and is left out of the shares of the heat and of the medians.", "An element's sites are numbered in the order in which the structure lists them.", "Wavevectors q are in the reciprocal axes of the conventional cell.", "The remaining notes are on the crystal's structure and ground state.", "The gap in r²SCAN+rVV10 is typically 20 to 30% too narrow, by our tests."], "caution": "Some of these results are doubtful; see the notes after them.", "values": {"conductivity_W_per_m_K": 0.48, "conductivity_by_axis_W_per_m_K": {"a": 0.45, "b": 0.54, "c": 0.44}, "isotopically_pure_conductivity_W_per_m_K": 0.48, "conductivity_in_100_nm_grains_W_per_m_K": 0.43, "conductivity_by_axis_within_one_100_nm_grain_W_per_m_K": {"a": 0.42, "b": 0.48, "c": 0.39}, "frequency_below_which_heat_is_carried_in_100_nm_grains_cm-1": {"50%": 29, "90%": 88}, "percent_of_heat_by_the_lowest_three_branches_in_100_nm_grains": 56, "lattice_thermal_diffusivity_mm2_per_s": 0.45, "isochoric_heat_capacity_MJ_per_m3_K": 1.05, "heat_carriers": {"median_free_path_nm": 4.9, "median_speed_km_per_s": 1.2, "median_lifetime_ps": 4.0, "percent_of_heat_capacity_that_carries_half_the_heat": 1.9}, "frequency_below_which_heat_is_carried_cm-1": {"50%": 25, "90%": 87}, "percent_of_heat_by_frequency_cm-1": {"0 to 20": 40, "20 to 40": 28, "40 to 60": 8, "60 to 80": 9, "80 to 100": 10, "100 to 120": 2, "over 120": 4}, "percent_of_heat_by_branch": {"1": 19, "2": 19, "3": 23, "4": 3, "5": 3, "6": 2, "7 to 36": 31}, "modes_that_carry_the_most_heat": [{"branch": 3, "at": "q = (0, 1/7, 0)", "equivalent_wavevectors": 2, "frequency_cm-1": 13, "speed_km_per_s": 2.7, "lifetime_ps": 34, "percent_of_heat": 3.6}, {"branch": 3, "at": "q = (0, 1/7, 1/7)", "equivalent_wavevectors": 4, "frequency_cm-1": 18, "speed_km_per_s": 2.5, "lifetime_ps": 15, "percent_of_heat": 2.7}, {"branch": 3, "at": "q = (0, 0, 1/7)", "equivalent_wavevectors": 2, "frequency_cm-1": 12, "speed_km_per_s": 2.1, "lifetime_ps": 26, "percent_of_heat": 2.0}, {"branch": 3, "at": "q = (1/13, 0, 0)", "equivalent_wavevectors": 2, "frequency_cm-1": 13, "speed_km_per_s": 2.6, "lifetime_ps": 20, "percent_of_heat": 2.0}, {"branch": 2, "at": "q = (0, 1/7, 0)", "equivalent_wavevectors": 2, "frequency_cm-1": 7, "speed_km_per_s": 1.4, "lifetime_ps": 66, "percent_of_heat": 2.0}, {"branch": 3, "at": "q = (1/13, 1/7, 1/7)", "equivalent_wavevectors": 8, "frequency_cm-1": 22, "speed_km_per_s": 2.4, "lifetime_ps": 5.8, "percent_of_heat": 1.6}, {"branch": 3, "at": "q = (1/13, 0, 1/7)", "equivalent_wavevectors": 4, "frequency_cm-1": 19, "speed_km_per_s": 2.5, "lifetime_ps": 8.8, "percent_of_heat": 1.6}, {"branch": 1, "at": "q = (0, 0, 1/7)", "equivalent_wavevectors": 2, "frequency_cm-1": 8, "speed_km_per_s": 1.4, "lifetime_ps": 43, "percent_of_heat": 1.5}], "heat_capacity_weighted_anharmonic_linewidth_percent_of_frequency": 6.0, "cubic_forces_at_classical_thermal_displacements_percent_of_harmonic": 27, "four_phonon_percent_of_heat_carrying_phonons_scattering": 17, "tunnelling_percent_of_conductivity": 31}, "structure": {"cell": {"a": 5.334, "b": 10.258, "c": 8.539}, "sites": [["Cs", "2a", 0, 0.0663, 0], ["Rb", "2a", 0, 0.3259, 0.375], ["Rb", "2b", 0.5, 0.1758, 0.6795], ["Rb", "2b", 0.5, 0.4289, 0.0497], ["Se", "2a", 0, 0.362, 0.7722], ["Se", "2b", 0.5, 0.1443, 0.2797]], "relaxed_in": "r²SCAN+rVV10", "starting_structure": "a calculated one from the Alexandria database"}, "ground_state": {"method": "r²SCAN+rVV10", "program": "dft", "energy_above_hull_meV_per_atom": 2, "magnetic_order": "none"}, "notes_on_the_results": {"notes": ["The conductivity would be 16% higher without four-phonon scattering, and unchanged in the relaxation-time approximation.", "Our own correction for the longest sound waves, which phono3py's mesh samples poorly, gives 8% of the conductivity.", "The grains' walls are taken to scatter every phonon. The conductivity in grains includes 0.15 W/(m K) of tunnelling, which was calculated again with the walls' scattering added to the modes' widths. The values by axis within one grain include tunnelling.", "Tunnelling isn't calculated again for the mean values without four-phonon scattering and with one isotope of each element, but is held at 0.15 W/(m K).", "By the fitted force constants, the lowest optical mode at Γ is 34 cm⁻¹, moving the atoms mostly along a, with 55% of its kinetic energy on Rb (28% on Rb3 and 20% on Rb2), 34% on Se (27% on Se1) and 12% on Cs; and the lowest mode of the waves that double the cell, at q = (0, 1/2, 0), is 17 cm⁻¹, moving the atoms mostly along a, with 39% of its kinetic energy on Rb (21% on Rb2), 32% on Cs and 30% on Se (18% on Se1 and 12% on Se2). Under 40 cm⁻¹ the fit can be off by tens of cm⁻¹, and can hide a weak instability. A mode can be low because its atoms are heavy, so these shares needn't show which atom is held most loosely.", "At 300 K its phonons are strongly damped. Heat then also shifts their frequencies, which is left out, and can change the value by a third or more.", "A separate calculation of its harmonic spectrum, by frozen waves, found no imaginary mode at its own wavevectors."]}, "run_times": {"this_property": ["Drawing of randomly displaced supercells: 2 s on 4 vCPUs (Intel Xeon).", "r²SCAN+rVV10 single point, 122 runs: from 7 s (36 atoms, 6 k-points) to 67 s (60 atoms, 9 k-points) on 16 vCPUs, summing to 46 min.", "r²SCAN DFPT permittivity and Born charges with their ground state (12 atoms, 36 k-points, further k-points of its own for the field's response): 19 s on 16 vCPUs (Intel Xeon).", "phono3py and FourPhonon, phonon Boltzmann transport with three-phonon scattering and randomly sampled four-phonon processes, after a fit of force constants to given forces (12 atoms, 637 three-phonon q-points): 3.2 min on 16 vCPUs (AMD EPYC).", "Together these used 13 vCPU-hours."]}}